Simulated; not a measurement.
{"formula": "Ba2Cu", "space_group": "C2/m", "property": "electric field gradients and quadrupole couplings", "method": {"name": "r²SCAN+rVV10", "program": "dft", "known_error": "In our tests on 74 crystals, none a known magnet or with a U, 83 quadrupole couplings lay typically 10% from the measured ones, but small ones can be far off, and in four salts with nearly degenerate d orbitals Fe's Mössbauer splittings were mostly 1.6 to 3 times too large."}, "notes": ["The gradients are for atoms at rest. Vzz is the tensor's principal value of largest size. A coupling is the size of eQVzz/h, for the isotope's tabulated quadrupole moment Q (Stone, IAEA, INDC(NDS)-0833, 2021). A site's number counts its element's sites in the structure's order.", "The remaining notes are on the crystal's structure and ground state.", "r²SCAN+rVV10 can give a metal moments that are too large, or that the real one lacks, and can choose the wrong order."], "caution": "Some of these results are doubtful; see the notes after them.", "structure": {"cell": {"a": 16.4, "b": 4.487, "c": 7.256, "beta": 101.68}, "sites": [["Ba", "4i", 0.0878, 0, 0.2724], ["Ba", "4i", 0.3402, 0, 0.2086], ["Cu", "4i", 0.26, 0, 0.575]], "relaxed_in": "r²SCAN+rVV10", "starting_structure": "a calculated one from the Alexandria database"}, "values": {"sites": {"Ba1": {"Vzz_1e21_V_per_m2": null}, "Ba2": {"Vzz_1e21_V_per_m2": 5.79, "asymmetry": 0.56, "isotope": "137Ba", "quadrupole_coupling_size_MHz": 33.1, "highest_NQR_line_MHz": 17.4}, "Cu": {"Vzz_1e21_V_per_m2": -4.5, "asymmetry": 0.85, "Vzz_axis": "along b", "isotope": "63Cu", "quadrupole_coupling_size_MHz": 23.9, "highest_NQR_line_MHz": 13.3}}}, "ground_state": {"method": "r²SCAN+rVV10", "program": "dft", "energy_above_hull_meV_per_atom": 21, "magnetic_order": "ferromagnetic"}, "notes_on_the_results": {"notes": ["The run for the nuclei lost most of the crystal's weak moments, so its values aren't those of the magnetic state.", "In 10²¹ V/m², Vzz comes out as +2.27 (asymmetry 0.92) at Ba1. That isn't given as a value, since it changes much with the k-points.", "At Cu, a coarser mesh of k-points changes the gradient by 6%.", "By Löwdin's projections, Cu's d orbitals hold 9.78 electrons, and dxy + dx²−y² − (dxz + dyz)/2 − dz² is 0.00, with z along the axis of Vzz. These counts move charge from anions to cations, so they compare only between sites with like neighbours, and to about 0.03 electron. A positive imbalance makes Vzz more positive, but uneven p orbitals, which aren't counted, often outweigh it.", "At Ba2, a coarser mesh of k-points may change the gradient by up to a quarter, or by 0.04 × 10²¹ V/m² where it is small.", "Where the asymmetry is near 1, Vzz's sign and axis say little."]}, "run_times": {"this_property": ["r²SCAN+rVV10 single point with electric field gradients (6 atoms, 1,728 k-points, spin-polarised): 10 min on 32 vCPUs (AMD EPYC).", "r²SCAN+rVV10 single point with electric field gradients (6 atoms, 756 k-points, spin-polarised): 13 min on 16 vCPUs (AMD EPYC).", "r²SCAN+rVV10 single point (6 atoms, 360 k-points, spin-polarised): 2.5 min on 16 vCPUs (AMD EPYC).", "Together these used 9.8 vCPU-hours."]}}